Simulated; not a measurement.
{"fragment": "O", "formula": "O", "covered_by": "Si*, 18 in the cell, or 16.2 a nm²", "face": "Mo(321)", "about": "Part of a network of reactions for the thermal atomic layer deposition of Mo on itself. The slab was cut from the crystal at rev-vdW-DF2's lattice (a = 3.149 Å), and is 8.2 Å thick, with its lowest 45% of atoms held. It has narrow (110) terraces, between close-packed steps. In rev-vdW-DF2's tests of this slab with Cl, CO and an adatom, a finer k-mesh than the energies' moved an energy of adsorption by up to 0.02 eV (0.9%), a wider cell (where the site was the same) by 0.010 eV (0.5%), and more held layers by 0.007 eV (0.4%), where the percentages are of those energies' mean size.", "method": "Plane-wave PAW DFT in our DFT code. rev-vdW-DF2 made the structures and vibrations, from starts that learned potentials proposed, and r²SCAN+rVV10, optB88-vdW and RPBE are single points on those structures. optB88-vdW is close kin to rev-vdW-DF2, so their agreement shows little. RPBE has no dispersion, so it binds large fragments too weakly, to the slab and to each other. A star marks what is adsorbed. Energies are electronic, with no zero-point energy unless they say so. PET-MAD ran with D3 dispersion. The slab is Mo66, with its lowest 30 atoms held, in a cell of 1.11 nm² by 25 Å, with a dipole correction. Its k-mesh is 2×2 shifted for structures and 3×3 for energies, which are extrapolated from a Gaussian smearing of 0.2 eV. Each energy had a search for lower electronic states. rev-vdW-DF2's also tested for a magnet, and the other methods have spin only where it found one. In a bond or a structure the slab's atoms are marked (s) and the layer's (l), and z is from the slab's highest atom under the layer alone. Atoms count as bonded within 1.22 times the sum of their covalent radii plus 0.1 Å, and hollows of different stacking aren't told apart. Wavenumbers are with the slab held still, so by the reduced mass the stretch of a bond to one of its atoms is too low, by up to about half where that atom is much the lighter. The layer is held still too, so the stretch of a heavy atom's bond to one of its light atoms can be several times too low. The layer serves as the surface. Its atoms stay near their places in the lowest arrangement found in which all touch the slab, and none of the slab's moves by over about 1.8 Å. Each energy is taken against that layer alone. Whatever the equation names is added to the whole layer. Whether such a layer would form, or last at a process's temperature, isn't tested here.", "the_layer_alone_in_rev-vdW-DF2": {"copies_by_their_bonds": {"Si to 3 Mo": 5, "Si to 2 Mo": 4, "Si to 6 Mo": 4, "Si to 1 Mo": 2, "Si to 4 Mo": 2, "Si to 5 Mo": 1}, "contacts_of_bonding_length_between_copies": {"Si–Si": 29}}, "known_errors": ["Against 9 binding energies of H, O and small molecules on Ru, Rh and Ir, derived from measurements, the mean absolute error was 0.33 eV (29% of the mean size) in rev-vdW-DF2, 0.49 (43%) in r²SCAN+rVV10, 0.33 (29%) in optB88-vdW and 0.29 (25%) in RPBE. In rev-vdW-DF2, all of them were too strong. RPBE's error is mostly that of NH₃ and two alkanes, which it binds too weakly or not at all. In rev-vdW-DF2, 7 differences between them of over 0.2 eV (0.61 on average) were 25% off, and 100% had the right sign. So rev-vdW-DF2 missed our pass mark (0.2 eV and 25%, with differences under 50% off and 85% right in sign). Trends between faces are barely tested. No measured case had a halogen, a precursor or a large ligand, or was on Mo or a compound.", "That check is of clean faces. Among spectators only two values were checked, water's binding among O on Ru and CO's barrier to burning among O on Rh (with 0.44 of a layer, against the measured 0.5), and the mean absolute error was 0.18 eV (20% of the mean size) in rev-vdW-DF2, 0.33 (37%) in r²SCAN+rVV10, 0.18 (21%) in optB88-vdW and 0.27 (30%) in RPBE. These are too few for a pass.", "A lower arrangement may exist. A fragment that is no step's reactant has seldom had such a start.", "Of 161 random states and tops on covered faces, a search twice as long from another seed found one lower by over 0.1 eV for 29 (18%), by 1.12 eV at most, and only a higher one for 25. It found one for 1 of the 2 that had none.", "In 14 random cases with no spin in the narrower cells, VASP's r²SCAN+rVV10 gave the saddles' heights over their two ends within 0.008 eV of this program's on average (1.0% of their mean size), and 0.04 eV at worst."], "search": "The learned potential PET-MAD relaxed 32 starts. Another learned potential relaxed the lowest again, with more starts. DFT relaxed 4 of the proposed structures.", "reaction": "H2O(g) → O* + H2(g)", "its_energy_eV": {"covered": {"rev-vdW-DF2": -1.1, "r²SCAN+rVV10": -1.16, "optB88-vdW": -1.24, "RPBE": -0.74, "range": "0.50 eV, 47% of their mean size (0.14 eV without RPBE)", "signs": "agree"}, "clean": {"rev-vdW-DF2": -1.82, "r²SCAN+rVV10": -1.94, "optB88-vdW": -1.89, "RPBE": -1.43}}, "rise_from_the_clean_face_eV": {"rev-vdW-DF2": 0.72, "r²SCAN+rVV10": 0.79, "optB88-vdW": 0.64, "RPBE": 0.69, "range": "0.15 eV, 21% of their mean size (0.15 eV without RPBE)", "signs": "agree"}, "in_rev-vdW-DF2": {"bonded": "O to 2 Si", "bonded_on_the_clean_face": "O to 3 Mo", "bonds_to_the_slab_Å": {"O1–Si(l)": [1.69, 1.7]}, "bader_charge_e": -1.63, "work_function_eV": {"the_layer_alone": 4.81, "with_it": 4.89}, "wavenumbers_cm-1": "212 556 597", "structure_Å": "O1 0.00 0.00 3.12; Si(l) -1.16 1.13 2.58; Si(l) 0.80 -0.47 1.72"}, "run_times": ["a search for a fragment's layers with the learned potential PET-MAD (92 atoms): 1,812 s on 16 vCPUs (AMD EPYC).", "anneals by molecular dynamics, and relaxations with a learned potential, and not DFT (84 atoms): 105 s on one shared H100.", "relaxations with a learned potential, and not DFT, 2 runs (84 to 85 atoms): 1 to 6 s each on one shared H100.", "rev-vdW-DF2 relaxation of a slab in our DFT code, 9 runs (84 to 85 atoms): 73 to 328 s each on 16 vCPUs (AMD EPYC, Intel Xeon).", "rev-vdW-DF2 single point on a slab in our DFT code, with a search for lower electronic states, 3 runs (84 to 85 atoms): 36 to 696 s each on 16 vCPUs (AMD EPYC, Intel Xeon).", "a search for a fragment's poses with the learned potential PET-MAD (85 atoms): 102 s on 16 vCPUs (Intel Xeon).", "r²SCAN+rVV10 single point on a slab in our DFT code, with a search for lower electronic states, 2 runs (84 to 85 atoms): 199 to 276 s each on 16 vCPUs (AMD EPYC).", "optB88-vdW single point on a slab in our DFT code, with a search for lower electronic states, 2 runs (84 to 85 atoms): 64 to 112 s each on 16 vCPUs (AMD EPYC, Intel Xeon).", "RPBE single point on a slab in our DFT code, with a search for lower electronic states, 2 runs (84 to 85 atoms): 60 to 114 s each on 16 vCPUs (AMD EPYC, Intel Xeon).", "rev-vdW-DF2 force constants of an adsorbate by finite differences in our DFT code (85 atoms): 306 s on 16 vCPUs (Intel Xeon)."]}